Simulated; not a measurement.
{"series": "Guests put into the same voids of amorphous Ti₄₇N₃₃O₂₀, in which only the guest changes", "guest": "Rh", "host": "amorphous Ti₄₇N₃₃O₂₀", "what": "One extra Rh atom, put in turn into each cell's roomiest void and the roomiest that lies 4.5 Å or more from that, and the lowest way that was found out of the place in which it comes to rest. That can be the site of a host atom, which it has pushed away. These are single hops, often uphill or with neighbours moving too, and not a path across the film.", "method": "Plane-wave PAW DFT in our DFT code, in neutral cells at the host's own lattice, with a Gaussian smearing of 0.1 eV and no vibrational terms. r²SCAN relaxed the atoms to about 0.025 eV/Å, and ran climbing-image elastic bands to 0.06, at the one k-point (¼, ¼, ¼) and without the program's default test that a top has only one unstable direction. Its energies are single points with a search for lower electronic states, on a shifted 2×2×2 mesh, with a smooth cutoff centred on 540 eV, and are extrapolated to no smearing. PBEsol and RPBE have the same structures, scaled to the host's volume in that functional, with no relaxation or search of their own, so a very low barrier can come out negative. They start from r²SCAN's state, or for a foreign guest from V to Ni afresh, with a moment on it.", "search": "The learned potential PET-MAD-S 1.6 let the guest fall, up to six times, to any lower state that it found within 2 Å or behind a barrier under 0.3 eV. It then pulled it in up to 16 directions until it rested in a well 2 Å or more away, and relaxed up to six of those paths. r²SCAN ran up to four of the lowest. From r²SCAN's start, another learned potential then made bands to up to 32 points around the guest, and r²SCAN ran up to three of the lowest. Where r²SCAN met a lower start, both searches proposed again from there, for up to six rounds in all. r²SCAN's lowest band from the last start that moves the guest 1.8 Å or more is given, with any that ends in a well preferred.", "definitions": "The solution energy is the cell's with the guest, less the host's and that of an atom of the guest's element. Where the host relaxed to a lower state once the guest was taken out, that state is the reference (host_settled_by_eV). The barrier is the path's top over its start, and the top over the element is the sum of those two. Any settling of the glass along the path counts in its top and end. An element's reference is its crystal, relaxed in each functional: face-centred cubic Rh. A rate is (kT/h) exp(−barrier/kT), with that prefactor assumed, for a guest that is already at the start. It ignores the hop back, and so is no rate of diffusion. Neighbours lie within 0.45 Å of the sum of the two covalent radii. Charges and volumes are Bader's, and are null where the program warned of unstable basins at or beside the guest, and for Be, whose charges proved erratic. Moments are Hirshfeld's, and in a host that is otherwise no magnet a small one on the cell alone may be an artefact. atoms_near lists those within 3.6 Å of the guest, by their x, y and z from it in Å. band is at the one k-point, and gives each image's distance of the guest from its start in Å, and its energy in eV. Of the other bands, an unfinished one was usually stopped as too high, so its top is no saddle, and one to no well ends under 0.05 eV below its top. band's_warnings are the program's own codes. estimated_change_at_a_relaxed_volume_eV comes from the pressures and the bulk modulus, and isn't included in any value.", "lab_check": "This missed its check. It rests on three loose measurements of Cu's activation energy, with a mark of 25% on average. The last probably includes the energy of solution, and our mean top over the element is 58% under it. We found no value that we could use for amorphous Ta–N, Ta–Si–N, Ti–Si–N, W–N or a carbide. In 32 scored cases in metallic glasses the same barrier was on average 53% off, and too low in all. So these single hops' barriers and rates shouldn't be taken for those of long-range diffusion. No solution energy was checked.", "known_errors": "Sites differ, so in nitrides and carbides a case's mean solution energy has a standard error of about 0.24 eV (34% of its typical size), and its mean barrier one of 0.23 eV (18%). In other hosts those are 0.16 eV (26%) and 0.18 eV (16%). A missed path leaves a barrier too high, and a missed site leaves a solution energy too high and usually its barrier too low. A settling of the glass that no run exposed counts as binding, and leaves a solution energy too low. The later rounds of the search lowered the first round's top by over 0.1 eV in 161 of 791 voids. In 5% of hops the motion across the top is chiefly the host's, so the barrier of the guest's own step may differ. In 15 cases, a search twice as hard from another seed moved 90 solution energies by a mean of 0.24 eV (31% of their mean size): 22 down and 14 up by over 0.1 eV, and at worst by 2.0. It moved 88 barriers by a mean of 0.29 eV (22% of their mean size): 22 down and 24 up by over 0.1 eV, and at worst by 2.5. It moved those 15 cases' mean barriers by a mean of 0.16 eV (12% of their mean size). Going from the one k-point to the mesh moved 1309 barriers of voids and vacancies by a mean of 0.05 eV (5% of their mean size), and a 3×3×3 mesh then moved 16 voids' barriers by a mean of 0.02 eV (1% of their mean size). VASP's r²SCAN, on the same structures, differed from 23 barriers by a mean of 0.005 eV (0.5% of their mean size). The test of a top's order left 13 voids' barriers unchanged, 12 of them in metallic glasses. Three more, in trial cells of nitrides, gave no comparison, as the repeat found a lower start. No larger cell was tried.", "the_host": {"cells": "3 periodic cells with no surface, chosen from four or five for a low energy and no strong Bragg peak, though so small a cell can be partly ordered or demixed. Learned potentials quenched them from the melt (NEP89, under 1 GPa, at about 400 K/ps; PET-MAD-S 1.6 at about 700 K/ps), with springs to keep hot anions from pairing. The learned PET-MAD-S 1.6 annealed each briefly and kept whichever of 400 or more local disturbances, swaps of unlike atoms among them, lowered it, and r²SCAN relaxed it to about zero stress. Such a glass can still settle further, and a deposited film can be more porous, less pure or crystalline.", "atoms_in_a_cell": {"N": 40, "O": 24, "Ti": 56}, "in_r²SCAN_without_spin": {"density_g_cm3": 4.66, "one_cell's_rough_bulk_modulus_GPa": 180, "states_at_the_Fermi_level_per_eV_and_atom": 0.39, "mean_Bader_charges_e": {"N": -1.72, "O": -1.32, "Ti": 1.79}}}, "over_the_voids": {"solution_energy_eV": {"count": 6, "r²SCAN's_standard_error": 0.27, "methods'_agreement_beyond_0.05_eV": {"on_each_member's_sign": {"agree": 5, "disagree": 0, "too_close_to_tell": 1}, "on_each_pair's_order": {"agree": 14, "disagree": 0, "too_close_to_tell": 1}}}, "barrier_eV": {"count": 6, "r²SCAN's_range": [0.39, 1.81], "r²SCAN's_standard_error": 0.22, "methods'_agreement_beyond_0.05_eV": {"on_each_member's_sign": {"agree": 6, "disagree": 0}, "on_each_pair's_order": {"agree": 13, "disagree": 1, "too_close_to_tell": 1}}}, "top_over_the_element_eV": {"count": 6, "r²SCAN's_range": [1.45], "r²SCAN's_standard_error": 0.23, "methods'_agreement_beyond_0.05_eV": {"on_each_member's_sign": {"agree": 6, "disagree": 0}, "on_each_pair's_order": {"agree": 14, "disagree": 1}}}}, "voids": [{"cell": 1, "doubts": ["Some of these results are doubtful; see the notes after them."], "barrier_eV": {"PBEsol": 1.47, "RPBE": 1.1}, "end_over_start_eV": {"PBEsol": 1.34, "RPBE": 0.95}, "log10_of_the_hop's_rate_per_s": {"100 °C": {"r²SCAN": -8.3, "PBEsol": -6.9, "RPBE": -2.0, "spread": 6.3}, "400 °C": {"r²SCAN": 1.4, "PBEsol": 2.2, "RPBE": 4.9, "spread": 3.5}}, "host_settled_by_eV": {"r²SCAN": 0.5}, "in_r²SCAN": {"start's_distance_from_the_void_Å": 0.1, "at_the_start": {"neighbours": {"N": {"count": 2, "shortest_Å": 2.14, "mean_Å": 2.2}, "Ti": {"count": 9, "shortest_Å": 2.6, "mean_Å": 2.81}}, "charge_e": -0.69, "volume_Å³": 18.7, "moment_μB": 0.0, "cell's_moment_μB": 0.8, "atoms_near": "N -0.15 -1.09 1.83; N -1.70 1.32 0.69; Ti 0.78 1.35 -2.08; Ti 0.49 -2.00 -1.64; Ti -1.10 0.64 2.37; Ti -1.08 -2.39 0.70; N -1.50 -1.87 -1.28; Ti 2.64 -0.42 -0.84; Ti 2.20 1.33 1.14; O 0.79 1.38 2.38; Ti 1.66 -1.87 1.40; O -1.35 1.59 -2.10; N 2.39 1.64 -0.78; Ti -1.75 -0.27 -2.42; Ti -1.07 2.94 -0.23; N 3.00 -0.60 0.96; N 0.74 -3.18 0.21; N 0.42 -0.34 -3.24"}, "host_atoms_displaced_over_1_Å_at_the_start": {"N": 2, "O": 3, "Ti": 1}, "rise_in_the_cell's_pressure_on_insertion_GPa": 0.04, "estimated_change_at_a_relaxed_volume_eV": {"solution_energy": 0.0, "barrier": 0.05}, "at_the_top": {"neighbours": {"N": {"count": 3, "shortest_Å": 2.04, "mean_Å": 2.16}, "O": {"count": 1, "shortest_Å": 2.47, "mean_Å": 2.47}, "Ti": {"count": 7, "shortest_Å": 2.44, "mean_Å": 2.9}}, "charge_e": 0.01, "volume_Å³": 17.9, "moment_μB": 0.0, "cell's_moment_μB": 0.8}, "moving_most_across_the_top": "the guest", "at_the_end": {"neighbours": {"N": {"count": 2, "shortest_Å": 1.99, "mean_Å": 2.05}, "O": {"count": 1, "shortest_Å": 2.19, "mean_Å": 2.19}, "Ti": {"count": 6, "shortest_Å": 2.42, "mean_Å": 2.78}}, "charge_e": -0.14, "volume_Å³": 18.7, "moment_μB": 0.0, "cell's_moment_μB": 0.7}, "jump_Å": 2.97, "neighbours_left_behind": 8, "other_atoms_that_moved_over_1_Å": ["N 1.3"], "band": [[0.0, 0.0], [0.9, 0.76], [1.4, 0.87], [1.6, 1.3], [2.3, 1.62], [2.7, 1.54], [3.0, 1.41]], "other_bands'_tops_eV": ["1.91 (unfinished)", "1.91 (unfinished)", "3.15 (unfinished)"], "proposed_paths_that_gave_no_band": 1, "moved_with_spin": false, "rise_in_the_cell's_pressure_from_start_to_top_GPa": 2.64}, "notes_on_the_results": {"doubts": ["The host settled by 0.5 eV around this guest, so its cell is no longer quite the one that other guests met."]}}, {"cell": 1, "solution_energy_eV": {"PBEsol": 0.8, "RPBE": 1.22}, "barrier_eV": {"r²SCAN": 0.39, "PBEsol": 0.5, "RPBE": 0.44}, "top_over_the_element_eV": {"r²SCAN": 1.45, "PBEsol": 1.3, "RPBE": 1.66}, "end_over_start_eV": {"r²SCAN": 0.21, "PBEsol": 0.29, "RPBE": 0.25}, "log10_of_the_hop's_rate_per_s": {"100 °C": {"r²SCAN": 7.7, "PBEsol": 6.1, "RPBE": 6.9, "spread": 1.6}, "400 °C": {"r²SCAN": 10.3, "PBEsol": 9.4, "RPBE": 9.8, "spread": 0.9}}, "in_r²SCAN": {"start's_distance_from_the_void_Å": 2.3, "at_the_start": {"neighbours": {"N": {"count": 2, "shortest_Å": 1.99, "mean_Å": 2.0}, "O": {"count": 1, "shortest_Å": 2.31, "mean_Å": 2.31}, "Ti": {"count": 6, "shortest_Å": 2.34, "mean_Å": 2.6}}, "charge_e": -0.21, "volume_Å³": 16.9, "moment_μB": 0.0, "cell's_moment_μB": 1.4}, "host_atoms_displaced_over_1_Å_at_the_start": {}, "rise_in_the_cell's_pressure_on_insertion_GPa": 1.21, "estimated_change_at_a_relaxed_volume_eV": {"solution_energy": -0.03, "barrier": 0.01}, "at_the_top": {"neighbours": {"N": {"count": 3, "shortest_Å": 2.01, "mean_Å": 2.21}, "Ti": {"count": 6, "shortest_Å": 2.45, "mean_Å": 2.62}}, "charge_e": -0.32, "volume_Å³": 17.8, "moment_μB": 0.0, "cell's_moment_μB": 1.4}, "moving_most_across_the_top": "Ti, 2.6 Å from the guest", "at_the_end": {"neighbours": {"N": {"count": 2, "shortest_Å": 2.01, "mean_Å": 2.08}, "O": {"count": 1, "shortest_Å": 2.17, "mean_Å": 2.17}, "Ti": {"count": 8, "shortest_Å": 2.61, "mean_Å": 2.78}}, "charge_e": -0.21, "volume_Å³": 17.6, "moment_μB": 0.0, "cell's_moment_μB": 0.9}, "jump_Å": 2.01, "neighbours_left_behind": 4, "other_atoms_that_moved_over_1_Å": [], "band": [[0.0, 0.0], [0.0, 0.13], [0.3, 0.23], [0.6, 0.43], [0.9, 0.36], [1.7, 0.28], [2.0, 0.16]], "other_bands'_tops_eV": ["0.43", "0.85 (unfinished)", "0.88 (unfinished)", "0.92 (unfinished)", "0.93 (unfinished)"], "moved_with_spin": false, "rise_in_the_cell's_pressure_from_start_to_top_GPa": -0.18}}, {"cell": 2, "barrier_eV": {"PBEsol": 1.09, "RPBE": 1.05}, "end_over_start_eV": {"PBEsol": 0.47, "RPBE": 0.45}, "log10_of_the_hop's_rate_per_s": {"100 °C": {"r²SCAN": -1.5, "PBEsol": -1.9, "RPBE": -1.3, "spread": 0.6}, "400 °C": {"r²SCAN": 5.2, "PBEsol": 5.0, "RPBE": 5.3, "spread": 0.3}}, "in_r²SCAN": {"start's_distance_from_the_void_Å": 0.7, "at_the_start": {"neighbours": {"O": {"count": 2, "shortest_Å": 2.0, "mean_Å": 2.05}, "Ti": {"count": 8, "shortest_Å": 2.47, "mean_Å": 2.9}}, "charge_e": -0.21, "volume_Å³": 18.5, "moment_μB": 0.0, "cell's_moment_μB": 0.4}, "host_atoms_displaced_over_1_Å_at_the_start": {}, "rise_in_the_cell's_pressure_on_insertion_GPa": 1.19, "estimated_change_at_a_relaxed_volume_eV": {"solution_energy": -0.03, "barrier": -0.01}, "at_the_top": {"neighbours": {"O": {"count": 3, "shortest_Å": 2.13, "mean_Å": 2.18}, "Ti": {"count": 6, "shortest_Å": 2.36, "mean_Å": 2.82}}, "charge_e": -0.17, "volume_Å³": 19.6, "moment_μB": 0.0, "cell's_moment_μB": 1.1}, "moving_most_across_the_top": "the guest", "at_the_end": {"neighbours": {"O": {"count": 3, "shortest_Å": 2.0, "mean_Å": 2.11}, "Ti": {"count": 7, "shortest_Å": 2.48, "mean_Å": 2.84}}, "charge_e": -0.12, "volume_Å³": 18.7, "moment_μB": 0.0, "cell's_moment_μB": 1.1}, "jump_Å": 2.02, "neighbours_left_behind": 6, "other_atoms_that_moved_over_1_Å": [], "band": [[0.0, 0.0], [0.2, 0.41], [0.4, 0.3], [0.7, 0.56], [1.1, 1.02], [1.7, 0.55], [2.0, 0.38]], "other_bands'_tops_eV": ["1.02", "1.02", "1.02", "1.06"], "moved_with_spin": false, "rise_in_the_cell's_pressure_from_start_to_top_GPa": 0.18}}, {"cell": 2, "took_the_site_of_a_host_atom": "N", "solution_energy_eV": {"r²SCAN": 0.49, "PBEsol": 0.54, "RPBE": 0.77}, "barrier_eV": {"r²SCAN": 1.54, "PBEsol": 1.38, "RPBE": 1.58}, "top_over_the_element_eV": {"r²SCAN": 2.03, "PBEsol": 1.92, "RPBE": 2.35}, "end_over_start_eV": {"r²SCAN": 1.3, "PBEsol": 1.28}, "log10_of_the_hop's_rate_per_s": {"100 °C": {"r²SCAN": -7.9, "PBEsol": -5.8, "RPBE": -8.4, "spread": 2.6}, "400 °C": {"r²SCAN": 1.6, "PBEsol": 2.8, "RPBE": 1.3, "spread": 1.5}}, "in_r²SCAN": {"start's_distance_from_the_void_Å": 3.4, "at_the_start": {"neighbours": {"N": {"count": 2, "shortest_Å": 2.11, "mean_Å": 2.16}, "Ti": {"count": 9, "shortest_Å": 2.42, "mean_Å": 2.74}}, "charge_e": -1.14, "volume_Å³": 21.6, "moment_μB": 0.0}, "host_atoms_displaced_over_1_Å_at_the_start": {"N": 2}, "rise_in_the_cell's_pressure_on_insertion_GPa": 1.3, "estimated_change_at_a_relaxed_volume_eV": {"solution_energy": -0.04, "barrier": 0.03}, "at_the_top": {"neighbours": {"N": {"count": 1, "shortest_Å": 2.0, "mean_Å": 2.0}, "O": {"count": 1, "shortest_Å": 2.47, "mean_Å": 2.47}, "Ti": {"count": 5, "shortest_Å": 2.32, "mean_Å": 2.58}}, "charge_e": -0.57, "volume_Å³": 21.3, "moment_μB": 0.0}, "moving_most_across_the_top": "the guest", "at_the_end": {"neighbours": {"N": {"count": 1, "shortest_Å": 2.08, "mean_Å": 2.08}, "O": {"count": 1, "shortest_Å": 2.22, "mean_Å": 2.22}, "Ti": {"count": 5, "shortest_Å": 2.35, "mean_Å": 2.62}}, "charge_e": -0.26, "volume_Å³": 19.1, "moment_μB": 0.0}, "jump_Å": 2.02, "neighbours_left_behind": 6, "other_atoms_that_moved_over_1_Å": ["N 1.0"], "band": [[0.0, 0.0], [0.0, 0.13], [0.3, 0.42], [1.0, 1.21], [1.6, 1.58], [1.8, 1.42], [2.0, 1.31]], "other_bands'_tops_eV": ["1.58", "1.58", "1.58", "1.58"], "proposed_paths_that_gave_no_band": 1, "moved_with_spin": false, "rise_in_the_cell's_pressure_from_start_to_top_GPa": -0.68}}, {"cell": 3, "doubts": ["Some of these results are doubtful; see the notes after them."], "barrier_eV": {"PBEsol": 0.78, "RPBE": 0.83}, "end_over_start_eV": {"r²SCAN": 0.83, "PBEsol": 0.74, "RPBE": 0.53}, "log10_of_the_hop's_rate_per_s": {"100 °C": {"r²SCAN": 1.0, "PBEsol": 2.4, "RPBE": 1.6, "spread": 1.4}, "400 °C": {"r²SCAN": 6.6, "PBEsol": 7.3, "RPBE": 6.9, "spread": 0.7}}, "in_r²SCAN": {"start's_distance_from_the_void_Å": 0.8, "at_the_start": {"neighbours": {"O": {"count": 3, "shortest_Å": 2.0, "mean_Å": 2.11}, "Ti": {"count": 7, "shortest_Å": 2.47, "mean_Å": 2.82}}, "charge_e": -0.15, "volume_Å³": 18.6, "moment_μB": 0.0, "cell's_moment_μB": 1.1}, "host_atoms_displaced_over_1_Å_at_the_start": {}, "rise_in_the_cell's_pressure_on_insertion_GPa": 1.27, "estimated_change_at_a_relaxed_volume_eV": {"solution_energy": -0.03, "barrier": 0.0}, "at_the_top": {"neighbours": {"O": {"count": 2, "shortest_Å": 1.96, "mean_Å": 1.98}, "Ti": {"count": 6, "shortest_Å": 2.43, "mean_Å": 2.7}}, "charge_e": -0.43, "volume_Å³": 19.9, "moment_μB": 0.0, "cell's_moment_μB": 0.4}, "moving_most_across_the_top": "O, 3.4 Å from the guest", "at_the_end": {"neighbours": {"N": {"count": 1, "shortest_Å": 2.47, "mean_Å": 2.47}, "O": {"count": 2, "shortest_Å": 2.03, "mean_Å": 2.08}, "Ti": {"count": 9, "shortest_Å": 2.46, "mean_Å": 2.96}}, "charge_e": -0.29, "volume_Å³": 18.8, "moment_μB": 0.0, "cell's_moment_μB": 0.3}, "jump_Å": 4.02, "neighbours_left_behind": 10, "other_atoms_that_moved_over_1_Å": ["O 1.5", "Ti 1.4"], "band": [[0.0, 0.0], [1.4, 0.5], [1.3, 0.8], [1.6, 0.86], [2.2, 0.4], [2.1, 0.1], [1.7, 0.67], [2.0, 0.1], [3.3, 0.83], [4.0, 0.53], [4.0, 0.77]], "band_ended_unconverged_with_forces_eV_Å": {"at_its_top": 0.009, "largest": 0.184}, "other_bands'_tops_eV": ["1.13 (unfinished)", "1.16 (unfinished)", "1.21 (unfinished)", "1.36 (unfinished)", "1.39 (unfinished)"], "moved_with_spin": false, "rise_in_the_cell's_pressure_from_start_to_top_GPa": -0.06}, "notes_on_the_results": {"doubts": ["The end lies under 0.05 eV below the top, on the band or in the single points, so the guest may fall straight back."]}}, {"cell": 3, "solution_energy_eV": {"r²SCAN": 0.83, "PBEsol": 0.68, "RPBE": 1.19}, "barrier_eV": {"r²SCAN": 1.81, "PBEsol": 2.02, "RPBE": 1.77}, "top_over_the_element_eV": {"r²SCAN": 2.64, "PBEsol": 2.7, "RPBE": 2.96}, "end_over_start_eV": {"r²SCAN": 0.79, "PBEsol": 0.9, "RPBE": 0.75}, "log10_of_the_hop's_rate_per_s": {"100 °C": {"r²SCAN": -11.5, "PBEsol": -14.3, "RPBE": -11.0, "spread": 3.3}, "400 °C": {"r²SCAN": -0.4, "PBEsol": -2.0, "RPBE": -0.1, "spread": 1.9}}, "in_r²SCAN": {"start's_distance_from_the_void_Å": 1.0, "at_the_start": {"neighbours": {"N": {"count": 3, "shortest_Å": 2.01, "mean_Å": 2.07}, "Ti": {"count": 9, "shortest_Å": 2.4, "mean_Å": 2.84}}, "charge_e": -0.41, "volume_Å³": 18.4, "moment_μB": 0.0, "cell's_moment_μB": 0.5}, "host_atoms_displaced_over_1_Å_at_the_start": {"N": 1}, "rise_in_the_cell's_pressure_on_insertion_GPa": 0.74, "estimated_change_at_a_relaxed_volume_eV": {"solution_energy": -0.01, "barrier": -0.01}, "at_the_top": {"neighbours": {"N": {"count": 2, "shortest_Å": 2.17, "mean_Å": 2.35}, "O": {"count": 1, "shortest_Å": 2.14, "mean_Å": 2.14}, "Ti": {"count": 7, "shortest_Å": 2.3, "mean_Å": 2.82}}, "charge_e": -0.18, "volume_Å³": 17.4, "moment_μB": 0.0, "cell's_moment_μB": 0.4}, "moving_most_across_the_top": "the guest", "at_the_end": {"neighbours": {"N": {"count": 2, "shortest_Å": 2.05, "mean_Å": 2.2}, "O": {"count": 1, "shortest_Å": 1.99, "mean_Å": 1.99}, "Ti": {"count": 9, "shortest_Å": 2.47, "mean_Å": 2.86}}, "charge_e": -0.31, "volume_Å³": 18.4, "moment_μB": 0.0}, "jump_Å": 2.73, "neighbours_left_behind": 8, "other_atoms_that_moved_over_1_Å": ["N 1.0"], "band": [[0.0, 0.0], [0.3, 0.23], [0.8, 0.77], [1.3, 1.04], [1.8, 1.73], [2.3, 1.19], [2.7, 0.73]], "other_bands'_tops_eV": ["1.73", "1.73", "1.98", "1.97 (unfinished)", "2.30 (unfinished)"], "moved_with_spin": false, "rise_in_the_cell's_pressure_from_start_to_top_GPa": 0.24}}], "run_times": ["a search for paths on the learned potential PET-MAD-S 1.6 (121 atoms): 6,336 s on 16 vCPUs (AMD EPYC).", "r²SCAN relaxations and elastic bands in our DFT code, for a guest in a void, 18 runs (121 atoms): 16 to 169 s each on one H200.", "searches for saddles and their ends with a learned potential, and not DFT, 8 runs (121 atoms): 43 to 119 s each on one shared H100.", "a search for paths on the learned potential PET-MAD-S 1.6, 4 runs (121 atoms): 2,342 to 3,549 s each on 4 vCPUs (AMD EPYC).", "searches for lower electronic states, and single points in r²SCAN, PBEsol and RPBE, in our DFT code, 12 runs (120 to 121 atoms): 40 to 252 s each on one H200.", "r²SCAN relaxation of an element's crystal in our DFT code (1 atoms): 20 s on 8 vCPUs (AMD EPYC).", "PBEsol relaxation of an element's crystal in our DFT code (1 atoms): 16 s on 8 vCPUs (AMD EPYC).", "RPBE relaxation of an element's crystal in our DFT code (1 atoms): 12 s on 8 vCPUs (AMD EPYC)."]}